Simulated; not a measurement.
{"formula": "Y3ReO8", "space_group": "P2_1/c", "property": "orbital make-up of the electronic states", "method": {"name": "r²SCAN, with Löwdin's projections of the states", "program": "our DFT code", "known_error": "In our tests on 61 crystals, our DFT code and VASP agreed within 0.05 eV on a centre and 1 point on a share nine times in ten, but another choice of orbitals often changes a share by 10 to 60% of itself, and typically moves a centre by 0.1 eV, or by 0.3 for an early metal's d and 0.7 for a metal's p."}, "notes": ["Our DFT code projects the states on free atoms' orbitals, made orthogonal by Löwdin's method, and our own script averages over energy, so counts and shares are approximate.", "A shell's centre is the mean energy of the middle 80% of its filled states, over all its element's atoms, and its marks are the means around their 10% and 90% points. Its count includes its share of the bonds, so a formally empty shell has one too.", "What a shell has below the lowest energy that is counted, as in the 2s bands of N, O and F, is left out, so its count can be short.", "Energies are from the valence-band top, and states are counted down to −12 eV. A shell may have gaps between its marks, so its centre is a mean and needn't be a level. Weight in a distant band can pull a mark far out, and the centre too.", "The shares of the highest filled and the lowest empty state are means over any states that are degenerate with them. Those within 0.3 eV can differ, since a flatter band nearby can outweigh that state.", "The rest of the states lies in shells that aren't named, such as most elements' outer s, or in no orbital, as between the atoms. Most metals' empty p shells aren't projected on, so their neighbours' counts and shares take in part of that weight.", "The d shell of Y is wide enough to take in part of the neighbours' states, so its weight in the filled states can be too high.", "These states are calculated without spin–orbit coupling, which would split Re 5d.", "The remaining notes are on the crystal's structure and ground state.", "The gap in r²SCAN is typically 20 to 30% too narrow, by our tests."], "caution": "The crystal's structure or ground state is in some doubt; see the notes after the results.", "structure": {"cell": {"a": 7.203, "b": 5.998, "c": 14.389, "beta": 111.35}, "sites": [["Y", "4e", 0.1069, 0.1893, 0.1667], ["Y", "4e", 0.3385, 0.7003, 0.0548], ["Y", "4e", 0.4054, 0.7421, 0.2981], ["Re", "4e", 0.179, 0.2452, 0.41], ["O", "4e", 0.0241, 0.1978, 0.9805], ["O", "4e", 0.0324, 0.7039, 0.7132], ["O", "4e", 0.121, 0.553, 0.9113], ["O", "4e", 0.2512, 0.5443, 0.4043], ["O", "4e", 0.312, 0.0281, 0.673], ["O", "4e", 0.3323, 0.1474, 0.33], ["O", "4e", 0.3521, 0.5282, 0.6576], ["O", "4e", 0.4147, 0.195, 0.5197]], "relaxed_in": "r²SCAN", "starting_structure": "a measured one from the Crystallography Open Database"}, "values": {"filled_shells": {"Y 4d": {"electrons_per_atom": 1.1, "centre_eV": -2.42, "lower_mark_eV": -5.3, "upper_mark_eV": -0.8}, "Re 5d": {"electrons_per_atom": 3.8, "centre_eV": -5.38, "lower_mark_eV": -5.9, "upper_mark_eV": -3.7}, "O 2p": {"electrons_per_atom": 4.8, "centre_eV": -2.2, "lower_mark_eV": -5.3, "upper_mark_eV": -0.5}}, "shares_within_0.3_eV_of_the_valence_band_top_percent": {"O 2p": 93, "Y 4d": 4, "Re 5d": 1, "the rest": 2}, "shares_within_0.3_eV_of_the_conduction_band_bottom_percent": {"Re 5d": 55, "O 2p": 35, "Y 4d": 7, "the rest": 4}, "shares_of_the_highest_filled_state_percent": {"O 2p": 90, "Y 4d": 4, "Re 5d": 3, "the rest": 3}, "shares_of_the_lowest_empty_state_percent": {"Re 5d": 56, "O 2p": 32, "Y 4d": 9, "the rest": 3}}, "ground_state": {"method": "r²SCAN", "program": "our DFT code", "energy_above_hull_meV_per_atom": 0, "magnetic_order": "none"}, "notes_on_the_results": {"notes": ["The remaining notes are on the crystal's structure and ground state.", "Learned potentials relaxed some other structures of this formula and put them higher, and DFT didn't calculate them, so one may still be lower."]}, "run_times": {"this_property": ["Our DFT code, r²SCAN single point with density of states (48 atoms, 60 k-points, 400-point k-mesh for the density of states): 3.0 min on 16 vCPUs (AMD EPYC)."]}}